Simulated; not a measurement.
{"formula": "K3BaAc2O6", "space_group": "C2/m", "property": "band gap", "method": {"name": "HSE06, without phonons or spin–orbit coupling", "program": "The DFT code, with its own PAW data", "known_error": "We have no test on such magnets, and in our tests on 44 magnetic insulators of 3d metals HSE06 missed the measured gap by 0.7 eV on average."}, "notes": ["HSE06 with spin–orbit coupling isn't set up here for magnets.", "Spin–orbit coupling, which is left out, may change this gap.", "The remaining notes are on the crystal's structure and ground state.", "r²SCAN can give a metal moments that are too large, or that the real one lacks, and can choose the wrong order."], "caution": "The crystal's structure or ground state is in some doubt; see the notes after the results.", "structure": {"cell": {"a": 6.64, "b": 11.705, "c": 6.623, "beta": 108.57}, "sites": [["K", "2a", 0, 0, 0], ["K", "4g", 0, 0.3358, 0], ["Ba", "2d", 0, 0.5, 0.5], ["Ac", "4h", 0, 0.1646, 0.5], ["O", "4i", 0.2146, 0, 0.7049], ["O", "8j", 0.2515, 0.3235, 0.7055]], "relaxed_in": "r²SCAN", "starting_structure": "a calculated one from the Alexandria database"}, "values": {"band_gap_eV": 0.3, "gap_type": null, "least_direct_gap_eV": null, "band_gap_with_spin_orbit_eV": null, "sizes_of_the_largest_moments_within_atomic_spheres_μB": {"O": 0.42}}, "ground_state": {"method": "r²SCAN", "program": "dft", "energy_above_hull_meV_per_atom": 49, "band_gap_eV": 0.0, "band_gap_with_spin_orbit_eV": 0.0, "magnetic_order": "ferromagnetic", "kind_of_order_is_decided_in_this_method": false}, "notes_on_the_results": {"notes": ["By itself the majority spin has a gap of 4.62 eV, and the minority spin one of 0.30.", "The band edges were sought over the whole zone, but the least direct gap wasn't.", "HSE06's state is the lowest that the DFT code found in a search among other orbitals, spin states and valences, in the ground state's cell and magnetic order.", "It lies 2.4 meV per atom below the state that HSE06 reaches without a search, which has no gap.", "Atoms of O whose moments are alike in size in r²SCAN, at about 0.20 μB, have from 0.04 to 0.42 μB in it.", "Its electrons have less symmetry than the structure, which wasn't relaxed in that state.", "A distortion would probably widen the gap.", "The search can miss a lower state, and doesn't try orders of the charges or orbitals that need a larger cell.", "The gap is from a k-mesh of 64 points, and changes by under 1% on one of 216.", "The remaining notes are on the crystal's structure and ground state.", "The magnetic order is undecided, since the lowest states are too close to rank with confidence.", "The ground state's Fermi level lies about 0.3 eV below a gap of about 3.7 eV, with 1 hole between them for every 12 atoms. The crystal's carriers and moments are those of holes in its anions' p bands. A functional without exact exchange spreads such holes too far, and so can a hybrid on the same symmetric structure. A real crystal would probably trap them, on single anions or in bonds between two, and not be a magnetic metal."]}, "run_times": {"this_property": ["HSE06 single point (12 atoms, 4×4×4 k-mesh, spin-polarised): 98 s on 16 vCPUs (Intel Xeon).", "HSE06 search for a lower state of the electrons (12 atoms, 4×4×4 k-mesh, spin-polarised): 11 min on 16 vCPUs (Intel Xeon).", "HSE06 single point with a search for the band edges (12 atoms, 4×4×4 k-mesh, spin-polarised): 2.0 min on 16 vCPUs (Intel Xeon).", "HSE06 single point with a search for the band edges, on a denser k-mesh (12 atoms, 6×6×6 k-mesh, spin-polarised): 4.0 min on 16 vCPUs (Intel Xeon).", "Together these used 4.9 vCPU-hours."]}}